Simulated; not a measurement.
{"formula": "Rh6IrZn", "space_group": "C2/m", "property": "Mössbauer parameters", "of": {"nucleus": "193Ir"}, "method": {"name": "r²SCAN", "program": "dft", "known_error": "These runs use's own PAW data, which differ from the ground state's."}, "notes": ["Spin–orbit coupling is left out, which can move the gradients at and beside Ir. In our tests it moved some heavy elements' by next to nothing, and Bi's in Bi₂Se₃ by over half."], "values": {"sites": {"Ir": {"isomer_shift_mm_per_s": 0.78, "quadrupole_splitting_mm_per_s": 0.66, "Vzz_1e21_V_per_m2": 4.0, "asymmetry": 0.63, "Vzz_axis": "along b"}}}, "structure": {"cell": {"a": 8.472, "b": 3.808, "c": 7.641, "beta": 116.95}, "sites": [["Rh", "4i", 0.246, 0, 0.8716], ["Rh", "4i", 0.2512, 0, 0.3771], ["Rh", "4i", 0.4983, 0, 0.7545], ["Ir", "2a", 0, 0, 0], ["Zn", "2c", 0, 0, 0.5]], "relaxed_in": "r²SCAN", "starting_structure": "a calculated one from the Alexandria database"}, "ground_state": {"method": "r²SCAN", "program": "dft", "energy_above_hull_meV_per_atom": 22, "magnetic_order": "none"}, "notes_on_the_results": {"notes": ["The parameters are for atoms at rest. Velocities are for the γ ray of 73 keV. The splitting has the sign of eQVzz, for the ground level's tabulated quadrupole moment Q of +751 mb (Stone, IAEA, INDC(NDS)-0833, 2021).", "By Löwdin's projections in the DFT code, Ir's d orbitals hold 7.82 electrons, and dxy + dx²−y² − (dxz + dyz)/2 − dz² is +0.06, with z along the axis of Vzz. These counts move charge from anions to cations, so they compare only between sites with like neighbours, and to about 0.03 electron. A positive imbalance makes Vzz more positive, but uneven p orbitals, which aren't counted, often outweigh it.", "The isomer shift is against Ir metal, from the density at the nucleus by a straight line that is fitted to the measured shifts of 7 sites. So few sites make the known error itself unsure, and five of them are complex ions, which we calculated in salts of our own choice."]}, "run_times": {"this_property": ["r²SCAN single point with electric field gradients (8 atoms, 3,888 k-points): 59 s on 16 vCPUs (Intel Xeon).", "r²SCAN single point with electric field gradients on a coarser k-mesh as a check (8 atoms, 1,920 k-points): 3.2 min on 4 vCPUs (Intel Xeon).", "r²SCAN single point (8 atoms, 882 k-points): 33 s on 16 vCPUs (Intel Xeon).", "Together these used 37 vCPU-minutes."]}}